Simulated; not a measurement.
{"formula": "Ba3NbP4", "space_group": "Pnma", "property": "band gap", "method": {"name": "HSE06, without phonons or spin–orbit coupling", "program": "dft", "known_error": "In our tests HSE06 closed several narrow gaps, of up to 0.3 eV, and an optical one of 0.75 eV. A zero can also be false where the real crystal has a lower symmetry."}, "caution": "The crystal's structure or ground state is in some doubt; see the notes after the results.", "structure": {"cell": {"a": 8.842, "b": 10.628, "c": 9.81}, "sites": [["Ba", "4c", 0.1549, 0.25, 0.0832], ["Ba", "8d", 0.0481, 0.5449, 0.3102], ["Nb", "4c", 0.2579, 0.25, 0.5252], ["P", "4c", 0.0189, 0.25, 0.415], ["P", "4c", 0.2038, 0.25, 0.7578], ["P", "8d", 0.1251, 0.5449, 0.9859]], "relaxed_in": "r²SCAN+rVV10", "starting_structure": "a calculated one from the Alexandria database"}, "values": {"band_gap_eV": 0.0}, "ground_state": {"method": "r²SCAN+rVV10", "program": "dft", "energy_above_hull_meV_per_atom": 59, "band_gap_eV": 0.0, "magnetic_order": "none"}, "notes_on_the_results": {"notes": ["The valence and conduction bands overlap, by at least 0.03 eV.", "The remaining notes are on the crystal's structure and ground state.", "The ground state's bands, in r²SCAN+rVV10, touch or overlap only slightly, and that functional can close a real gap."]}, "run_times": {"this_property": ["HSE06 single point with band energies (32 atoms, 8 k-points, bands at 6 k-points): 35 s on 32 vCPUs (AMD EPYC)."]}}